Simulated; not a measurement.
{"formula": "TmSc2In3Se6", "space_group": "C2/m", "property": "band gap", "method": {"name": "HSE06, without phonons or spin–orbit coupling", "program": "our DFT code", "known_error": "In our tests on six semiconductors with 4f electrons in the core, HSE06's gap was narrower than the measured one, mostly an edge of absorption, by 0.35 eV on average and by up to 0.6."}, "notes": ["Real 4f levels can lie within the gap, and absorb light below it.", "The gap with spin–orbit coupling isn't calculated, since our PAW files with 4f electrons in the core are only scalar-relativistic.", "Spin–orbit coupling, which is left out, may narrow this gap.", "Coordinates of k are in the reciprocal axes of the conventional cell.", "The remaining notes are on the crystal's structure and ground state.", "Tm is calculated as trivalent, with its 4f electrons held in the core, so their moment and levels are left out. Its PAW file is pslibrary's, regenerated with an added f projector that was set by agreement with VASP.", "Tm's empty 4f level may really lie below the conduction band, and narrow the gap."], "values": {"band_gap_eV": 0.66, "gap_type": "indirect", "valence_top_at": "zone-boundary point k = (0, 0, 0.5)", "conduction_bottom_at": "zone-boundary point k = (0, 1, 0)", "least_direct_gap_eV": 1.21, "least_direct_gap_at": "zone-boundary point k = (0, 0, 0.5)", "band_gap_with_spin_orbit_eV": null}, "structure": {"cell": {"a": 6.836, "b": 11.828, "c": 7.964, "beta": 106.58}, "sites": [["Tm", "2a", 0, 0, 0], ["Sc", "4g", 0, 0.3332, 0], ["In", "2d", 0, 0.5, 0.5], ["In", "4h", 0, 0.1636, 0.5], ["Se", "4i", 0.2757, 0, 0.7998], ["Se", "8j", 0.2388, 0.1712, 0.2036]], "relaxed_in": "r²SCAN+rVV10", "starting_structure": "a calculated one from the Alexandria database"}, "ground_state": {"method": "r²SCAN+rVV10", "program": "our DFT code", "energy_above_hull_meV_per_atom": 39, "band_gap_eV": 0.44, "magnetic_order_without_4f_moments": "none"}, "run_times": {"this_property": ["Our DFT code, HSE06 single point with band energies (12 atoms, 48 k-points, bands at 4 k-points): 2.5 min on 16 vCPUs (AMD EPYC)."]}}